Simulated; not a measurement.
{"formula": "MgS", "space_group": "R3m", "property": "lattice thermal conductivity", "of": {"temperature_K": 300}, "method": {"name": "the phonons' Boltzmann equation with three-phonon, four-phonon and isotope scattering, and wave-like tunnelling between branches, on forces from r²SCAN", "program": "The DFT code, phono3py 4.13 and FourPhonon 1.3, with our own scripts for the force constants", "known_error": "In our test of r²SCAN near 300 K on 44 crystals that are bonded in three dimensions, it lay typically 13% above single crystals' measured values and 50% above polycrystals', and one in ten was off by a factor of 2."}, "notes": ["The conductivity is a mean over directions, for the perfect lattice as it is at 0 K, whether or not that survives to this temperature.", "The force constants were fitted to the forces in 186 randomly displaced supercells, with Born charges found by perturbation theory with r²SCAN.", "The strongest bonds set the cubic forces' share, which says little of a loosely held atom.", "The carriers' medians are weighted by the heat that each mode carries, and that of the free path needn't be the product of the other two. These medians follow whichever modes still carry the heat, so more scattering can raise them.", "Branches are counted from the lowest at each wavevector.", "The phonons' mesh has 2,025 wavevectors, and a listed mode's share of the heat is that of all its equivalent wavevectors together. The modes nearest Γ also stand for the longer waves that the mesh misses, so their shares, and those of the lowest frequencies, depend on the mesh.", "Tunnelling between branches is in the conductivity, and is left out of the shares of the heat and of the medians.", "The grains' walls are taken to scatter every phonon. The values by axis within one grain include tunnelling.", "An element's sites are numbered in the order in which the structure lists them.", "Wavevectors q are in the reciprocal axes of the conventional cell.", "The remaining notes are on the crystal's structure and ground state.", "The gap in r²SCAN is typically 20 to 30% too narrow, by our tests."], "structure": {"cell": {"a": 4.019, "c": 29.198}, "sites": [["Mg", "3a", 0, 0, 0], ["Mg", "3a", 0, 0, 0.2217], ["Mg", "3a", 0, 0, 0.4442], ["S", "3a", 0, 0, 0.084], ["S", "3a", 0, 0, 0.306], ["S", "3a", 0, 0, 0.5282]], "relaxed_in": "r²SCAN", "starting_structure": "a calculated one from the Alexandria database"}, "values": {"conductivity_W_per_m_K": 34, "conductivity_by_axis_W_per_m_K": {"a": 36, "b": 36, "c": 31}, "isotopically_pure_conductivity_W_per_m_K": 36, "conductivity_in_100_nm_grains_W_per_m_K": 18, "conductivity_by_axis_within_one_100_nm_grain_W_per_m_K": {"a": 18, "b": 18, "c": 16}, "frequency_below_which_heat_is_carried_in_100_nm_grains_cm-1": {"50%": 117, "90%": 211}, "percent_of_heat_by_the_lowest_three_branches_in_100_nm_grains": 43, "lattice_thermal_diffusivity_mm2_per_s": 21, "isochoric_heat_capacity_MJ_per_m3_K": 1.6, "heat_carriers": {"median_free_path_nm": 73, "median_speed_km_per_s": 3.3, "median_lifetime_ps": 19, "percent_of_heat_capacity_that_carries_half_the_heat": 3.9}, "frequency_below_which_heat_is_carried_cm-1": {"50%": 91, "90%": 168}, "percent_of_heat_by_frequency_cm-1": {"0 to 25": 6, "25 to 50": 20, "50 to 75": 14, "75 to 100": 15, "100 to 125": 17, "125 to 150": 13, "150 to 175": 6, "175 to 200": 3, "200 to 225": 1, "over 225": 5}, "percent_of_heat_by_branch": {"1": 16, "2": 19, "3": 24, "4": 9, "5": 7, "6": 8, "7 to 18": 17}, "modes_that_carry_the_most_heat": [{"branch": 3, "at": "q = (1/15, 0, 0)", "equivalent_wavevectors": 6, "frequency_cm-1": 43, "speed_km_per_s": 6.6, "lifetime_ps": 200, "percent_of_heat": 5.2}, {"branch": 3, "at": "q = (0, 1/15, 1/3)", "equivalent_wavevectors": 6, "frequency_cm-1": 47, "speed_km_per_s": 6.3, "lifetime_ps": 140, "percent_of_heat": 2.6}, {"branch": 3, "at": "q = (1/15, 0, 1/3)", "equivalent_wavevectors": 6, "frequency_cm-1": 50, "speed_km_per_s": 6.7, "lifetime_ps": 100, "percent_of_heat": 2.2}, {"branch": 3, "at": "q = (0, 0, 1/3)", "equivalent_wavevectors": 2, "frequency_cm-1": 27, "speed_km_per_s": 7.0, "lifetime_ps": 260, "percent_of_heat": 1.4}, {"branch": 2, "at": "q = (1/15, 0, 0)", "equivalent_wavevectors": 6, "frequency_cm-1": 20, "speed_km_per_s": 3.1, "lifetime_ps": 230, "percent_of_heat": 1.3}, {"branch": 2, "at": "q = (0, 1/15, 1/3)", "equivalent_wavevectors": 6, "frequency_cm-1": 25, "speed_km_per_s": 3.3, "lifetime_ps": 200, "percent_of_heat": 1.1}, {"branch": 1, "at": "q = (0, 1/15, 1/3)", "equivalent_wavevectors": 6, "frequency_cm-1": 24, "speed_km_per_s": 3.4, "lifetime_ps": 180, "percent_of_heat": 0.9}, {"branch": 3, "at": "q = (0, 1/15, 2/3)", "equivalent_wavevectors": 6, "frequency_cm-1": 61, "speed_km_per_s": 6.1, "lifetime_ps": 71, "percent_of_heat": 0.9}], "heat_capacity_weighted_anharmonic_linewidth_percent_of_frequency": 0.63, "cubic_forces_at_classical_thermal_displacements_percent_of_harmonic": 21, "four_phonon_percent_of_heat_carrying_phonons_scattering": 12, "tunnelling_percent_of_conductivity": 1}, "ground_state": {"method": "r²SCAN", "program": "dft", "energy_above_hull_meV_per_atom": 26, "magnetic_order": "none"}, "notes_on_the_results": {"notes": ["The conductivity would be 16% higher without four-phonon scattering, and 6% lower in the relaxation-time approximation.", "Our own correction for the longest sound waves, which phono3py's mesh samples poorly, gives 8% of the conductivity.", "By the fitted force constants, the lowest optical mode at Γ is 79 cm⁻¹, moving the atoms mostly perpendicular to c, with 56% of its kinetic energy on S (37% on S2 and 12% on S3) and 44% on Mg (30% on Mg1); and the lowest mode of the waves that double the cell, at q = (0, 0, 3/2), is 48 cm⁻¹, moving the atoms mostly perpendicular to c, with 56% of its kinetic energy on S (35% on S1 and 18% on S2) and 44% on Mg (26% on Mg3 and 15% on Mg1). A mode can be low because its atoms are heavy, so these shares needn't show which atom is held most loosely.", "A separate calculation of its harmonic spectrum, by frozen waves, found no imaginary mode at its own wavevectors.", "The remaining notes are on the crystal's structure and ground state.", "The crystal lies 26 meV per atom above another structure of this formula, a measured one (COD 9008672) in space group Fm-3m."]}, "run_times": {"this_property": ["Drawing of randomly displaced supercells: 1 s on 4 vCPUs (Intel Xeon).", "r²SCAN single point, 182 runs: from 9 s (18 atoms, 16 k-points) to 20 s (30 atoms, 12 k-points) on 4 vCPUs (AMD EPYC), summing to 40 min.", "r²SCAN single point, 8 runs: from 7 s (18 atoms, 48 k-points) to 14 s (30 atoms, 36 k-points) on 16 vCPUs (AMD EPYC), summing to 73 s.", "r²SCAN DFPT permittivity and Born charges with their ground state (6 atoms, 100 k-points, further k-points of its own for the field's response): 22 s on 4 vCPUs (AMD EPYC).", "phono3py and FourPhonon, phonon Boltzmann transport with three-phonon scattering and randomly sampled four-phonon processes, after a fit of force constants to given forces (6 atoms, 2,025 three-phonon q-points): 5.2 min on 16 vCPUs (AMD EPYC).", "Together these used 4.4 vCPU-hours."]}}